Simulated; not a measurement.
{"formula": "SrCa5Au6", "space_group": "Cmmm", "property": "Mössbauer parameters", "of": {"nucleus": "197Au"}, "method": {"name": "r²SCAN", "program": "dft", "known_error": "Those of linear gold(I) were 11 to 38% too small, and those of square-planar gold(III) up to 1.9 mm/s off, most of all where the measured one is near zero."}, "notes": ["Spin–orbit coupling is left out, which can move the gradients at and beside Au. In our tests it moved some heavy elements' by next to nothing, and Bi's in Bi₂Se₃ by over half.", "The line was fitted to shifts from −1.47 to +2.45 mm/s, so one outside that range may be further off."], "caution": "Some of these results are doubtful; see the notes after them.", "values": {"sites": {"Au1": {"isomer_shift_mm_per_s": null, "quadrupole_splitting_mm_per_s": 0.55, "Vzz_1e21_V_per_m2": 5.01, "asymmetry": 0.46, "Vzz_axis": "along a"}, "Au2": {"isomer_shift_mm_per_s": null, "quadrupole_splitting_mm_per_s": 0.5, "Vzz_1e21_V_per_m2": 4.71, "asymmetry": 0.21, "Vzz_axis": "along its bonds to Ca and Sr"}}}, "structure": {"cell": {"a": 5.155, "b": 15.463, "c": 7.265}, "sites": [["Sr", "2a", 0, 0, 0], ["Ca", "2d", 0, 0, 0.5], ["Ca", "4i", 0, 0.3322, 0], ["Ca", "4j", 0, 0.3334, 0.5], ["Au", "4l", 0, 0.5, 0.2648], ["Au", "8n", 0, 0.1711, 0.2559]], "relaxed_in": "r²SCAN", "starting_structure": "a calculated one from the Alexandria database"}, "ground_state": {"method": "r²SCAN", "program": "dft", "energy_above_hull_meV_per_atom": 49, "magnetic_order": "none"}, "notes_on_the_results": {"notes": ["The parameters are for atoms at rest. Velocities are for the γ ray of 77.3 keV. The splitting has the sign of eQVzz, for the ground level's tabulated quadrupole moment Q of +547 mb (Stone, IAEA, INDC(NDS)-0833, 2021). A site's number counts its element's sites in the structure's order.", "At Au1 the isomer shift comes out as +6.77 mm/s.", "At Au1, a coarser mesh of k-points changes the quadrupole splitting by 0.06 mm/s.", "At Au2 the isomer shift comes out as +6.49 mm/s.", "At Au2, a coarser mesh of k-points changes the quadrupole splitting by 0.09 mm/s.", "By Löwdin's projections in the DFT code, Au1's d orbitals hold 9.71 electrons, and dxy + dx²−y² − (dxz + dyz)/2 − dz² is 0.00, with z along the axis of Vzz; Au2's d orbitals hold 9.71 electrons, and dxy + dx²−y² − (dxz + dyz)/2 − dz² is 0.00, with z along the axis of Vzz. These counts move charge from anions to cations, so they compare only between sites with like neighbours, and to about 0.03 electron. A positive imbalance makes Vzz more positive, but uneven p orbitals, which aren't counted, often outweigh it.", "The isomer shift is against a source in Pt, from the density at the nucleus by a straight line that is fitted to the measured shifts of 12 sites. It misses those by nearly a fifth of their range, so the shift isn't given as a value."]}, "run_times": {"this_property": ["r²SCAN single point with electric field gradients (12 atoms, 648 k-points): 77 s on 4 vCPUs (Intel Xeon).", "r²SCAN single point with electric field gradients on a coarser k-mesh as a check (12 atoms, 320 k-points): 65 s on 4 vCPUs (Intel Xeon).", "r²SCAN single point (12 atoms, 320 k-points): 19 s on 16 vCPUs (AMD EPYC).", "Together these used 15 vCPU-minutes."]}}